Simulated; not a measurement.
{"formula": "FeCo2Al3", "space_group": "P4/mmm", "property": "orbital make-up of the electronic states", "method": {"name": "r²SCAN, with Löwdin's projections of the states", "program": "our DFT code", "known_error": "In our tests on 61 crystals, our DFT code and VASP agreed within 0.05 eV on a centre and 1 point on a share nine times in ten, but another choice of orbitals often changes a share by 10 to 60% of itself, and typically moves a centre by 0.1 eV, or by 0.3 for an early metal's d and 0.7 for a metal's p."}, "notes": ["Our DFT code projects the states on free atoms' orbitals, made orthogonal by Löwdin's method, and our own script averages over energy, so counts and shares are approximate.", "A shell's centre is the mean energy of the middle 80% of its filled states, over all its element's atoms, and its marks are the means around their 10% and 90% points. Its count includes its share of the bonds, so a formally empty shell has one too.", "Energies are from the Fermi level, and states are counted down to −12 eV, or −17 for Al 3p. A shell may have gaps between its marks, so its centre is a mean and needn't be a level. Weight in a distant band can pull a mark far out, and the centre too.", "Densities of states are of both spins, and are converged to about 5%, except beside narrow peaks and in dips. Those at the Fermi level are averaged over about 0.1 eV, so beside a steep edge they take in its tail.", "The rest of the states lies in shells that aren't named, such as most elements' outer s, or in no orbital, as between the atoms. Most metals' empty p shells aren't projected on, so their neighbours' counts and shares take in part of that weight.", "The remaining notes are on the crystal's structure and ground state.", "r²SCAN puts the magnetic metals Cr, Fe and Co too low in energy beside many of their compounds, so one that has been made can seem unstable, most of all where that element is among its competing phases.", "r²SCAN can give a metal moments that are too large, or that the real one lacks, and can choose the wrong order."], "values": {"filled_shells": {"Fe 3d": {"electrons_per_atom": 6.9, "centre_eV": -2.21, "lower_mark_eV": -4.2, "upper_mark_eV": -0.6}, "Co 3d": {"electrons_per_atom": 8.1, "centre_eV": -2.04, "lower_mark_eV": -4.0, "upper_mark_eV": -1.0}, "Al 3p": {"electrons_per_atom": 2.4, "centre_eV": -4.3, "lower_mark_eV": -8.2, "upper_mark_eV": -1.4}}, "states_at_the_fermi_level_per_eV_per_atom": 0.22, "mean_states_per_eV_per_atom_in_ranges_from_the_fermi_level": {"−1.5 to 0 eV": 1.03, "−0.3 to 0 eV": 0.23, "0 to 0.3 eV": 0.21, "0 to 1.5 eV": 0.49}, "shares_at_the_fermi_level_percent": {"Co 3d": 36, "Fe 3d": 35, "Al 3p": 20, "the rest": 9}, "states_at_the_fermi_level_per_eV_per_atom_of_its_element": {"Fe 3d": 0.46, "Co 3d": 0.23, "Al 3p": 0.086}}, "structure": {"cell": {"a": 2.791, "c": 9.054}, "sites": [["Fe", "1a", 0, 0, 0], ["Co", "2g", 0, 0, 0.3398], ["Al", "1d", 0.5, 0.5, 0.5], ["Al", "2h", 0.5, 0.5, 0.179]], "relaxed_in": "r²SCAN", "starting_structure": "a calculated one from the Alexandria database"}, "ground_state": {"method": "r²SCAN", "program": "our DFT code", "energy_above_hull_meV_per_atom": 12, "magnetic_order": "antiferromagnetic"}, "notes_on_the_results": {"notes": ["Within 1.5 eV of the Fermi level the density of states, per eV and atom and averaged over about 0.1 eV, is highest (2.01) at −1.35 eV. It stays above half of that from −2.28 to −0.83 eV. Within 1.5 eV of the Fermi level it is lowest (0.20) at +0.25 eV."]}, "run_times": {"this_property": ["Our DFT code, r²SCAN single point with density of states (12 atoms, 324 k-points, 2,312-point k-mesh for the density of states, spin-polarised): 17 s on 16 vCPUs (AMD EPYC)."]}}